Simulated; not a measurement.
{"material": "amorphous Hf₆₅Al₂₈Zr₇ oxide", "family": "amorphous high-κ oxides", "design": {"base": "Hf", "second": "Zr", "second_percent": 7, "third": "Al", "third_percent": 28, "fourth": null, "fourth_percent": 0, "nitrogen": 0}, "nominal_atomic_percent": {"Al": 9.79, "Hf": 22.73, "O": 65.03, "Zr": 2.45}, "method": "One cell of this glass, which learned potentials quenched from the melt and DFT then relaxed. One cell's values scatter about the glass's. Springs kept the hot anions from pairing. So fast a quench leaves more disorder than a real glass has, and the composition may really crystallise or unmix. VASP then calculated the cells in r²SCAN+rVV10 at one k-point, without spin. A cell counts as relaxed if no force is over 0.15 eV/Å. A learned potential proposes how the ions follow a strain or a field, and directions in which it slides are pinned. That can leave one cell's modulus a fifth too high. The moduli are Voigt's averages, an upper bound. Neighbours are counted within 1.32 times the cation's usual distance to its three nearest anions, and their means are over the cations. The mean bond length averages each kind of bond's median. The formation energy is from the elements' crystals and molecules, whose runs had their own cutoff and k-meshes, with no correction. The electrons' responses are plain r²SCAN's. The spectrum is of independent electrons on a finer mesh, with the empty bands raised by HSE06's shift. Tauc's line is fitted where α is 30,000 to 200,000 per cm, and no gap is given where it ends well below the cells' lowest transitions. The index is at 633 nm, from ε∞ in a finite field, with that spectrum's dispersion.", "check_against_measurements": {"summary": "Against measurements on dense films and bulk glasses of oxides and oxynitrides, this method's mean error, and its root-mean-square error in a change, were: density 1% low and 5% (45 cases); Young's modulus 18% low and 21% (29 cases); index 1% high and 3% (34 cases); dielectric constant κ 3% low and 37% (76 cases); Tauc gap 13% low and 23% (31 cases, and 1 with no value). Over amorphous materials of all sorts, they were 1% high and 2% for 50 bond lengths, and 1% high and 13% for 53 coordination numbers. No formation energy or thermal conductivity was compared.", "properties": {"density": {"bar": "met", "least_change_taken_as_resolved": "12%"}, "Young's modulus": {"bar": "missed, with an error in a change of 21% (23% among films), against a bar of 11% and 64% for predicting no change", "least_change_taken_as_resolved": "26%"}, "refractive index": {"bar": "missed, with an error in a change of 4.1% among films, against a bar of 3.5% and 19% for predicting no change", "least_change_taken_as_resolved": "7%"}, "dielectric constant κ": {"bar": "missed, with an error in a change of 37% (45% among films), against a bar of 15% and 90% for predicting no change", "least_change_taken_as_resolved": "57%"}, "Tauc gap": {"bar": "missed, with an error in a change of 23%, against a bar of 9% and 39% for predicting no change", "least_change_taken_as_resolved": "26%"}, "mean bond length": {"bar": "missed, with an error in a change of 2.7% among films, against a bar of 2% and 22% for predicting no change", "least_change_taken_as_resolved": "4%"}, "mean coordination number": {"bar": "missed, with an error in a change of 13% (15% among films), against a bar of 10% and 69% for predicting no change", "least_change_taken_as_resolved": "17%"}}}, "atoms_in_the_cell": {"Al": 10, "Hf": 23, "O": 65, "Zr": 2}, "density_g_per_cm3": 7.695, "youngs_modulus_gpa": 149.782, "mean_coordination": 5.8, "mean_bond_length_angstrom": 2.042, "formation_energy_ev_per_atom": -3.564, "static_dielectric_constant": 15.456, "refractive_index": 1.993, "tauc_gap_ev": 5.588, "bulk_modulus_gpa": 136.648, "shear_modulus_gpa": 56.851, "electronic_dielectric_constant": 3.868, "hse06_gap_between_levels_at_gamma_ev": 5.451, "failures": [], "structure_from_the_learned_potential": {"cubic_cell_side_angstrom": 10.663, "positions_angstrom": {"Al": [[5.31, 5.131, 9.021], [7.588, 0.318, 1.047], [9.083, 7.958, 6.834], [10.137, 2.931, 9.228], [10.586, 7.547, 3.831], [0.659, 7.339, 8.455], [9.673, 3.404, 4.539], [9.734, 0.407, 9.694], [4.731, 0.064, 5.165], [3.937, 3.282, 7.824]], "Hf": [[7.353, 3.662, 6.848], [4.561, 9.398, 1.161], [6.644, 7.617, 9.546], [4.069, 7.229, 4.388], [4.821, 2.435, 0.516], [6.571, 2.782, 3.665], [2.156, 7.169, 1.742], [7.541, 9.054, 3.542], [6.295, 8.689, 6.642], [7.64, 5.954, 4.29], [10.435, 5.29, 6.536], [8.831, 0.787, 6.399], [8.964, 5.563, 9.858], [5.1, 5.674, 1.504], [1.259, 1.956, 7.054], [3.382, 6.586, 7.293], [2.027, 4.851, 3.815], [1.441, 9.532, 6.049], [9.878, 8.599, 0.536], [9.184, 3.251, 1.545], [5.78, 0.63, 8.673], [2.954, 1.203, 3.186], [2.359, 9.744, 9.453]], "O": [[0.301, 7.991, 2.05], [1.359, 5.141, 1.805], [1.402, 5.968, 7.52], [4.255, 0.754, 1.712], [2.458, 2.962, 3.713], [9.716, 6.53, 8.066], [0.329, 7.112, 10.202], [8.103, 4.648, 0.788], [2.378, 8.04, 8.504], [5.556, 4.037, 7.599], [6.508, 9.787, 1.887], [5.265, 4.341, 10.594], [5.519, 7.546, 0.65], [1.354, 0.402, 2.454], [2.987, 2.642, 6.573], [7.247, 1.673, 7.578], [6.394, 1.16, 10.578], [4.201, 10.294, 9.915], [5.409, 3.578, 2.242], [5.643, 9.287, 4.599], [8.447, 5.133, 6.02], [5.213, 1.466, 4.253], [10.529, 3.214, 6.199], [3.437, 4.77, 8.644], [8.441, 4.212, 3.36], [9.074, 9.973, 2.086], [1.678, 6.979, 3.772], [0.122, 4.858, 4.467], [5.127, 7.118, 6.145], [1.974, 0.109, 7.667], [9.59, 1.899, 10.634], [2.872, 8.175, 5.893], [0.16, 0.693, 5.662], [4.441, 2.127, 9.067], [7.038, 5.593, 9.256], [8.787, 7.364, 3.191], [0.078, 8.724, 7.393], [7.746, 1.858, 2.069], [6.364, 4.26, 4.993], [9.953, 1.276, 8.177], [8.457, 10.105, 10.344], [5.171, 10.553, 6.825], [8.194, 2.456, 5.278], [8.282, 9.686, 6.9], [6.229, 9.358, 8.72], [10.094, 7.052, 5.539], [0.27, 9.218, 4.415], [4.913, 6.837, 8.681], [2.979, 0.049, 4.858], [8.382, 10.607, 4.47], [6.008, 6.596, 3.306], [7.539, 7.518, 7.706], [2.636, 8.79, 0.545], [10.202, 2.341, 3.223], [3.297, 5.992, 0.412], [8.973, 3.955, 8.346], [7.633, 7.847, 5.274], [3.715, 8.418, 2.72], [10.477, 4.235, 10.525], [2.866, 2.923, 0.633], [8.379, 7.396, 10.639], [3.192, 5.573, 5.434], [0.394, 10.004, 10.132], [1.199, 2.999, 8.796], [3.661, 5.811, 2.873]], "Zr": [[10.318, 0.264, 3.427], [1.991, 4.463, 10.551]]}}, "structure_relaxed_by_dft": {"cubic_cell_side_angstrom": 10.65, "positions_angstrom": {"Al": [[5.295, 5.116, 9.002], [7.581, 0.322, 1.052], [9.079, 7.952, 6.845], [10.125, 2.915, 9.226], [10.574, 7.538, 3.831], [0.674, 7.326, 8.463], [9.659, 3.416, 4.534], [9.716, 0.398, 9.681], [4.718, 0.059, 5.159], [3.921, 3.264, 7.816]], "Hf": [[7.34, 3.662, 6.857], [4.553, 9.386, 1.148], [6.637, 7.6, 9.529], [4.058, 7.221, 4.373], [4.824, 2.436, 0.507], [6.566, 2.785, 3.661], [2.141, 7.177, 1.726], [7.532, 9.031, 3.521], [6.287, 8.676, 6.63], [7.624, 5.952, 4.311], [10.425, 5.29, 6.534], [8.811, 0.785, 6.382], [8.934, 5.531, 9.848], [5.095, 5.666, 1.503], [1.248, 1.954, 7.043], [3.375, 6.578, 7.276], [2.024, 4.853, 3.796], [1.441, 9.518, 6.042], [9.872, 8.585, 0.531], [9.18, 3.255, 1.552], [5.78, 0.621, 8.664], [2.966, 1.202, 3.182], [2.355, 9.738, 9.436]], "O": [[0.295, 7.996, 2.059], [1.35, 5.141, 1.797], [1.403, 5.948, 7.536], [4.251, 0.76, 1.694], [2.452, 2.959, 3.69], [9.712, 6.521, 8.083], [0.389, 7.112, 10.22], [8.067, 4.645, 0.806], [2.39, 8.036, 8.49], [5.531, 4.019, 7.582], [6.492, 9.785, 1.882], [5.267, 4.343, 10.575], [5.522, 7.542, 0.646], [1.355, 0.398, 2.459], [2.982, 2.627, 6.555], [7.242, 1.672, 7.56], [6.401, 1.169, 10.565], [4.209, 10.271, 9.883], [5.41, 3.582, 2.237], [5.63, 9.273, 4.594], [8.442, 5.125, 6.028], [5.204, 1.456, 4.236], [10.518, 3.221, 6.185], [3.427, 4.751, 8.643], [8.43, 4.218, 3.36], [9.056, 9.955, 2.081], [1.679, 6.979, 3.766], [0.118, 4.873, 4.466], [5.12, 7.096, 6.13], [1.967, 0.111, 7.653], [9.58, 1.885, 10.634], [2.869, 8.16, 5.888], [0.151, 0.694, 5.655], [4.432, 2.114, 9.059], [7.028, 5.565, 9.212], [8.78, 7.351, 3.183], [0.089, 8.705, 7.399], [7.739, 1.855, 2.077], [6.354, 4.264, 4.993], [9.945, 1.277, 8.172], [8.439, 10.084, 10.334], [5.165, 10.543, 6.817], [8.186, 2.466, 5.27], [8.282, 9.665, 6.894], [6.239, 9.342, 8.702], [10.074, 7.053, 5.542], [0.266, 9.208, 4.415], [4.91, 6.822, 8.66], [2.963, 0.042, 4.856], [8.354, 10.592, 4.469], [6.006, 6.597, 3.292], [7.533, 7.495, 7.689], [2.629, 8.794, 0.542], [10.185, 2.347, 3.223], [3.3, 5.998, 0.41], [8.965, 3.936, 8.34], [7.615, 7.84, 5.261], [3.714, 8.416, 2.709], [10.453, 4.223, 10.52], [2.868, 2.936, 0.626], [8.384, 7.377, 10.599], [3.169, 5.565, 5.427], [0.389, 9.985, 10.119], [1.196, 3.003, 8.782], [3.652, 5.801, 2.87]], "Zr": [[10.306, 0.268, 3.426], [1.989, 4.469, 10.523]]}}, "run_times": ["melt and quench on the learned potential PET-MAD-S 1.6 (with VASP's single points, to correct its pressure), 6 runs (100 to 103 atoms): 4,215 to 7,000 s each on 4 vCPUs (AMD EPYC, Intel Xeon).", "r²SCAN+rVV10 relaxation in VASP, 6 runs (100 to 103 atoms): 258 to 512 s each on 16 vCPUs (AMD EPYC, Intel Xeon).", "r²SCAN response to a field in VASP, 4 runs (100 to 103 atoms): 1,171 to 2,415 s each on 16 vCPUs (AMD EPYC).", "r²SCAN+rVV10 force constants in VASP, 4 runs (100 to 103 atoms): 611 to 1,285 s each on 16 vCPUs (AMD EPYC, Intel Xeon).", "r²SCAN+rVV10 elastic constants in VASP, 6 runs (100 to 103 atoms): 787 to 1,436 s each on 16 vCPUs (AMD EPYC, Intel Xeon).", "HSE06 levels in VASP, 4 runs (100 to 103 atoms): 172 to 316 s each on 16 vCPUs (AMD EPYC, Intel Xeon).", "r²SCAN optical spectrum in VASP, 4 runs (100 to 103 atoms): 576 to 942 s each on 16 vCPUs (AMD EPYC, Intel Xeon)."]}